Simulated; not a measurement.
{"formula": "SrZnSbF", "space_group": "P4/nmm", "property": "surface energy and band edges", "of": {"face": "(1 0 1)", "termination": "Sr, with ZnF at 0.54 Å beneath it as cut"}, "method": {"name": "r²SCAN on a slab, with HSE06 for the band edges that are marked so", "program": "dft", "known_error": "In our tests on ten faces, ionisation energies were on average 0.4 eV off in HSE06 and 0.8 in r²SCAN, and up to 1.1 and 1.7 too low (MgO), and seven faces' affinities 0.3 and 0.4 eV off on average, and up to 0.9 and 1.2; the surface energy is untested."}, "notes": ["The band edges are the crystal's own, and leave out the face's states in the gap.", "The cut breaks 9.0 Sr–Sb (3.50 Å), 4.5 Sr–F (2.51 Å), 4.5 Zn–Sb (2.73 Å) and 4.5 Zn–Zn (3.04 Å) bonds per nm², for the two new faces together.", "The Zn–Zn pairs were taken for bonds by their distances alone. Here those atoms are at most weakly bonded to each other, so those pairs are better read as contacts.", "The slab is bare and stoichiometric. A learned potential (PET-OMat) chose its cut and starting positions, from which r²SCAN relaxed it, with its middle held. A reconstruction may have been missed.", "The remaining notes are on the crystal's structure and ground state.", "With spin–orbit coupling a gap in r²SCAN is usually too narrow, so it needn't be nearer the real one than the gap without."], "caution": "Some of these results are doubtful; see the notes after them.", "structure": {"origin_choice": 2, "cell": {"a": 4.296, "c": 9.467}, "sites": [["Sr", "2c", 0.25, 0.25, 0.3619], ["Zn", "2a", 0.75, 0.25, 0], ["Sb", "2c", 0.25, 0.25, 0.8227], ["F", "2b", 0.75, 0.25, 0.5]], "relaxed_in": "r²SCAN", "starting_structure": "a calculated one from the Materials Project", "slab": {"atoms": 40, "thickness_A": 19.6, "surface_cell": {"a": 4.3, "b": 10.4, "gamma": 90.0}}}, "values": {"surface_energy_J_per_m2": 0.55, "ionisation_energy_eV": 2.73, "electron_affinity_eV": 2.55, "ionisation_energy_hse06_eV": 2.87, "electron_affinity_hse06_eV": 2.31, "gap_at_face_eV": 0.02, "filled_surface_states_above_valence_top_eV": 0.16, "tensile_surface_stress_averaged_over_directions_N_per_m": 0.1, "outer_atoms_move_out_from_slab_middle_A": {"Sr": -0.35}}, "ground_state": {"method": "r²SCAN", "program": "dft", "energy_above_hull_meV_per_atom": 0, "magnetic_order": "none"}, "notes_on_the_results": {"notes": ["The values leave out spin–orbit coupling, which takes the crystal's gap from 0.17 to 0.00 eV, and can move both band edges. If it inverts the bands, the real face may have states that cross the gap.", "Another cut of this face gives 0.55 J/m².", "The remaining notes are on the crystal's structure and ground state.", "In r²SCAN, a gap as narrow as this crystal's is often half the real one, or less."]}, "run_times": {"this_property": ["The learned potential PET-OMat, first guess at the structure, which DFT may not use (8 atoms): 10 s on 4 vCPUs (AMD EPYC).", "The learned potential PET-OMat, screening and relaxations of candidate slabs, 3 runs (at most 128 atoms): from 25 s (1 face) to 3.4 min (12 faces) on 16 vCPUs (Intel Xeon), summing to 4.3 min.", "r²SCAN relaxation in a fixed cell, 8 runs (cell with vacuum): from 21 s (24 atoms, 18 k-points, 7 steps) to 58 s (40 atoms, 18 k-points, 6 steps) on 16 vCPUs (AMD EPYC), summing to 4.8 min.", "r²SCAN single point, 8 runs (21 k-points, cell with vacuum): from 13 s (24 atoms) to 37 s (48 atoms) on 16 vCPUs (AMD EPYC), summing to 3.0 min.", "r²SCAN single point, 7 runs: from 12 s (8 atoms, 168 k-points) to 57 s (32 atoms, 8 k-points, cell with vacuum) on 4 vCPUs (AMD EPYC), summing to 3.5 min.", "r²SCAN single point with band energies, 4 runs (21 k-points, bands at 21 k-points, cell with vacuum): from 52 s (40 atoms) to 1.9 min (48 atoms) on 16 vCPUs (AMD EPYC), summing to 4.8 min.", "r²SCAN single point with band energies (8 atoms, 147 k-points, bands at 1 k-point): 10 s on 4 vCPUs (AMD EPYC).", "HSE06 single point (8 atoms, 147 k-points): 18 s on 16 vCPUs (AMD EPYC).", "HSE06 single point with band energies, 5 runs (8 atoms, 147 k-points): from 26 s (bands at 5 k-points) to 37 s (bands at 9 k-points) on 16 vCPUs (AMD EPYC), summing to 2.7 min.", "HSE06 single point, 4 runs (8 k-points, cell with vacuum): from 7.7 min (24 atoms) to 32 min (32 atoms) on 16 vCPUs (AMD EPYC), summing to 66 min.", "Together these used 23 vCPU-hours.", "These runs were for 4 cuts of its faces together."]}}